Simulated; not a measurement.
{"formula": "SiO2", "space_group": "Fd-3m", "property": "point defect", "of": {"defect": "O vacancy"}, "method": {"name": "r²SCAN supercell at one k-point, searched from several starting structures in PBEsol, corrected for its size, and set against HSE06's band edges", "program": "VASP 6.6.1, with our DFT code for the band edges and the permittivity, and pydefect 0.10.1 for the correction", "known_error": "Seven anion vacancies' levels were 0.6 eV from measured ones on average; formation energies were 0.5 eV off for Schottky and Frenkel pairs, nearly all in halides, and a like calculation of neutral oxygen vacancies was 0.8 eV off."}, "notes": ["The remaining notes are on the crystal's structure and ground state.", "The gap in r²SCAN is typically 20 to 30% too narrow, by our tests."], "caution": "Some of these results are doubtful; see the notes after them.", "structure": {"origin_choice": 2, "cell": {"a": 7.401}, "sites": [["Si", "8a", 0.125, 0.125, 0.125], ["O", "16c", 0, 0, 0]], "relaxed_in": "r²SCAN", "starting_structure": "a calculated one from the Materials Project"}, "values": {"stable_charges": null, "transition_levels": null, "formation_energy_with_fermi_level_at_valence_band_top_eV": null, "formation_energy_with_fermi_level_in_mid_gap_eV": null}, "ground_state": {"method": "r²SCAN", "program": "our DFT code", "energy_above_hull_meV_per_atom": 25, "magnetic_order": "none"}, "notes_on_the_results": {"notes": ["Charges from +2 to −2 were calculated, in a supercell of 48 atoms whose images lie 10.5 Å apart. There, at one mean-value k-point, away from Γ, VASP relaxed 14 defect structures with PBEsol, and then, with r²SCAN, the best at each charge that the defect held. A relaxation stops, often at its first step in the second functional, once it is predicted to gain under 4 meV more in the first or 8 meV in the second, and that gain is counted. One that runs out of steps may have up to 50 meV left. The size correction (after Kumagai and Oba) uses a static permittivity of 3.6.", "The band edges are HSE06's, by our DFT code, 7.2 eV apart. Aligned by the mean electrostatic potential, HSE06's valence-band top lies 0.88 eV below r²SCAN's, and its conduction-band bottom 0.23 eV above r²SCAN's, whose gap is 6.05 eV with the supercell's settings. Unless it is said below, a deep level stays put while those edges move, so its depth changes by that edge's shift.", "The defect's levels aren't settled, since the perfect crystal itself gains by the distortion that the defect sets off.", "What follows is what came out all the same, and none of it is settled. Started from the distortion around one of the defect's states, the perfect supercell falls by 0.22 eV in PBEsol, and each state's energy may hold a gain of that kind. As the Fermi level rises through the gap, the defect's charge goes from +2 to +1, then 0. (+2/+1) lies 1.61 eV above the valence-band top and 5.56 eV below the conduction-band bottom. (+1/0) lies 1.67 eV above the valence-band top and 5.49 eV below the conduction-band bottom.", "At a charge of +2, its 2 nearest Si (at first 1.60 Å away) move about 0.65 Å outwards. At a charge of +1, with one unpaired electron and 45% of the atoms' spin on two Si, its 2 nearest Si (at first 1.60 Å away) move about 0.15 Å outwards. At a charge of 0, its 2 nearest Si (at first 1.60 Å away) move about 0.25 Å inwards.", "Formation energy, not settled: 1.74 eV with the Fermi level in mid-gap (−1.53 eV at the valence-band top and 1.74 eV at the conduction-band bottom), under the conditions of growth that favour the defect most, with a chemical potential, counted from the element at 0 K, of −4.49 eV for O, in equilibrium with elemental Si. Under the conditions that favour it least, it costs 3.39 eV more. Where the energy is below zero, the defect would form until it had moved the Fermi level.", "At a charge of +1 the defect can capture an electron from the conduction-band bottom, which frees 5.49 eV. Its luminescence isn't settled, since its levels aren't, so these numbers are only for information. The atoms then move, by 8.5 amu^½ Å in mass-weighted distance, and give 2.62 eV to phonons, so the emission peaks at 2.87 eV. Of that relaxation, 0.50 eV is the correction for the cell's size, mostly for the ions' polarisation beyond it. The motion and its forces are only those within the cell. By the forces that set off that motion, the phonons' mean energy is 65 meV, and so the Huang–Rhys factor is 41. That makes the band 0.97 eV wide at half its height in the cold, and 1.05 eV at 300 K. The two states' parabolas cross 0.79 eV up, which is the classical barrier to capture without light. Any error in HSE06's gap passes into these energies.", "The remaining notes are on the crystal's structure and ground state.", "The crystal lies 25 meV per atom above another structure of this formula, a measured one (COD 9005017) in space group P3_221."]}, "run_times": {"this_property": ["Our DFT code, r²SCAN single point (6 atoms, 5×5×5 k-mesh): 5 s on 4 vCPUs (AMD EPYC).", "Our DFT code, HSE06 single point (6 atoms, 4×4×4 k-mesh): 6 s on 16 vCPUs (AMD EPYC).", "Our DFT code, r²SCAN single point with band energies (6 atoms, 6×6×6 k-mesh, bands at 4 k-points): 8 s on 4 vCPUs (Intel Xeon).", "Our DFT code, r²SCAN DFPT Γ-point phonons, permittivity and Born charges with their ground state (6 atoms, 5×5×5 k-mesh, further k-points of its own for the field's response): 15 s on 4 vCPUs (AMD EPYC).", "pydefect, finite-size charge corrections, 15 runs: 2 to 3 s each on 4 vCPUs (Intel Xeon), summing to 31 s.", "Its runs, timed or not, include those on the perfect crystal, and any on an element, but not those behind its hull of competing phases."]}}